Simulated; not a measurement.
{"subject": "A step of wet etching: the Si–O bond of Si(OH)₃–OSiH₃, attacked in water by water, helped by H₂SO₄, with 3 further water molecules", "context": "The cluster is a free molecule that stands for one site of SiO₂, with no lattice to hold it. The etchant is met in hot sulfuric acid. Clusters and etchants are crossed systematically, so this needn't be a workable etch, and one step's rate isn't a film's etch rate.", "cluster_smiles": "O[Si:1](O)(O)[O:2][SiH3]", "etchant_smiles": "[OH2:3].OS(O)(=O)=O", "numbered_atoms": "1 is the centre, 2 leaves it, and 3 or an atom like it attacks. Protons on N, O, S and halogens are free to move, so the names are of the starting forms.", "total_charge": 0, "method": {"search": "A learned potential (OrbMol-v2), with a correction for the solvent that we fitted to DFT, searched at random for the complexes, intermediates and saddles, with protons passing directly or by way of the other molecules. It kept only paths on which the named etchant breaks the named bond, though a water may bind the centre too, and which leave the cluster's other bonds whole. So an attack by another of the molecules, on another bond or on a capping group may be faster. Most of that search ran on a quicker network that we taught to copy the potential, which then refined the lowest. All structures are closed shells, so no path by way of radicals, or of the solid's own electrons and holes, was searched.", "structures_and_vibrations": "B3LYP-D4 in PySCF, in a C-PCM continuum of water with SMD's radii (but at least 2 Å for metals), then converged the lowest candidates, followed each saddle downhill to both its ends by relaxations in short steps, and gave the vibrations, by differences of its forces. Its basis is def2-SVP on H to F, and def2-TZVP on heavier atoms without the main groups' f functions, with diffuse functions on N, chalcogens and halogens. Every structure, vibration and energy here is from DFT or beyond. ", "energies": "Final energies are single points by PySCF, in the def2-TZVPD basis with density fitting, in SMD's continuum of water at 25 °C, with SMD18's radii for Br and I and at least 2 Å for each metal. Elements past Kr have def2's scalar-relativistic core potentials, and there is no other relativity, no spin–orbit coupling and no counterpoise correction. The second continuum is C-PCM, with 1.2 times the van der Waals radii (1.32 Å for H, and at least 2.4 Å for metals) and no surface tensions. The values in a vacuum are on the same structures. There most ions with two or more negative charges don't bind their last electrons, which only the basis holds in. CCSD(T) is a composite estimate of its basis limit in a vacuum, with ωB97M-V's solvation energy added: Hartree–Fock in quadruple zeta, MP2's correlation extrapolated from triple and quadruple zeta (both by PySCF), and Psi4's DLPNO-CCSD(T) less its local MP2 in triple zeta, with its normal cut-offs, but for a tight one on pairs and looser ones on triples. The bases are jun-cc-pV(n+d)Z for H, B to F and Al to Cl, cc-pwCVnZ for the d block, and aug-cc-pwCVnZ less its highest diffuse shell for the heavier p block, with core potentials from Cu on. The d block's outer cores and the heavier p block's d shells are correlated, and other cores are frozen. On 14 small reactions of ours, the local approximation was 0.014 eV (0.6% of their mean size) from canonical CCSD(T) on average, and at most 0.04 eV (3%), and bound every complex a little too weakly.", "charges_and_bond_orders": "Charges, Wiberg's bond orders (both in intrinsic atomic orbitals) and frontier levels are ωB97M-V's in SMD. Atoms are numbered by their lines in that point's own structure, and angles are in degrees.", "free_energies": "A free energy adds to each method's energy the zero-point and thermal terms of a rigid rotor and harmonic oscillator, with Grimme's free-rotor entropy for soft modes, at 1 mol/L. Each state is the lowest arrangement that was found for it, with no symmetry number or entropy of conformers, so values are for one bond. Changes of conformer and of hydrogen bonds, the moves of protons away from an intermediate's centre or within the reactants' and products' complexes, and a metal's uptake of water are all taken to be fast.", "barriers_and_rates": "The barrier is the largest rise in free energy along the path, from the separate reactants, their complex, or any intermediate that is reached before that rise's top. B3LYP-D4, with estimated thermal terms, judges which minima off the path are so reached. But where such a minimum seemed deep enough to raise the barrier, and its way in lay within about 30 kJ/mol of that top, ωB97M-V at 25 °C settles it for all methods. Every method's barrier is along the path that is lowest by ωB97M-V, which needn't be its own lowest. Rates are Eyring's, with no tunnelling or recrossing. The continuum is that of pure water at 25 °C at every temperature, which is a rough stand-in for a hot or concentrated bath, and its own entropy is counted in the energy. Bringing molecules together costs a gas's entropy here, so a barrier from the separate reactants probably grows too fast with temperature, by roughly 15 kJ/mol in 100 K, and these rates give no reliable activation energy."}, "known_errors": "These calculations missed their check against measurements, in every method. On 31 measured rates of molecules in water, ωB97M-V's barriers are 13 kJ/mol (17%) off on average, which is over a hundredfold in rate. It orders 49 of 53 clearly different pairs of molecules' rates rightly, but its differences are about as far off as the measured ones are large. Against 19 etch rates of Si, Ge and their compounds, each taken as one site's barrier, it's 27 kJ/mol (30%) off, and orders only 16 of 21 clear pairs rightly, so it doesn't predict selectivities. Its 22 activation energies are 30 kJ/mol (51%) too low on average. No molecule tested an oxidation, fluoride's attack on Si, or any bond of Si or Ge but Si–O, and nothing tested HfO₂, ZrO₂, a low-k film or any III–V compound but AlN. For Si–O bonds, ωB97M-V's barriers are 13 kJ/mol (19%) too high on average for four methylsiloxanes with H₃O⁺ and OH⁻, but 30 (30%) too low against six etch rates of silica. Water's own path also runs in such a bath, so a barrier above water's doesn't mean that this etchant slows the step. In our own tests, three new searches in place of the one, with an earlier and less thorough way of following them up, moved 102 barriers by 4 kJ/mol (6%) on average, 13 of them by over 10, and by at most 26. Converging and vibrating the structures again in a triple-zeta basis on every atom moved 21 smaller cases' barriers by 1.2 kJ/mol (1.4%) on average, and by at most 4. The forces leave out the grid's response. Adding it, on a finer grid, moved 34 structures' free energies by 0.3 kJ/mol on average (0.4% of a typical barrier), and by at most 3.", "separate_reactants": {"about": "The zero of every level is the cluster alone at 1 mol/L, and the etchant together with its waters at 1 mol/L, each in the continuum. That leaves out the coming together of HSO₄⁻ and H₃O⁺ from a dilute bath, whose free energy is +13 kJ/mol by ωB97M-V at 1 mol/L, from three waters round each.", "cluster": {"centre": "Si2", "centre's_charge": 1.97, "centre's_neighbours": [{"atoms": "Si2–O5", "group": "O(Si), which leaves", "length_ang": 1.618, "bond_order": 0.72, "charge": -1.03, "hydrogen_bonds_accepted": 0}, {"atoms": "Si2–O1", "group": "OH", "length_ang": 1.633, "bond_order": 0.75, "charge": -0.91, "hydrogen_bonds_accepted": 0, "angle_from_the_leaving_atom": 112}, {"atoms": "Si2–O3", "group": "OH", "length_ang": 1.638, "bond_order": 0.75, "charge": -0.92, "hydrogen_bonds_accepted": 0, "angle_from_the_leaving_atom": 105}, {"atoms": "Si2–O4", "group": "OH", "length_ang": 1.633, "bond_order": 0.75, "charge": -0.91, "hydrogen_bonds_accepted": 0, "angle_from_the_leaving_atom": 112}], "highest_filled_eV": -11.136, "lowest_empty_eV": 0.59}, "etchant_with_its_waters": {"molecules": "HSO₄⁻ + H₃O⁺ + 3 H₂O", "highest_filled_eV": -10.392}}, "mechanism": "associative: the centre takes a new group, and the bond breaks afterwards", "lowest_path_found": [{"point": "the reactants' complex", "molecules": "Si₂H₆O₄ + HSO₄⁻ + H₃O⁺ + 3 H₂O", "free_energy_at_25_C_kJ_per_mol": {"ωB97M-V": 16.9, "PBE0-D3(BJ)": 12.0, "r²SCAN-D4": 10.9, "LC-ωPBE-D3(BJ)": 18.7, "ωB97M-V in C-PCM": 11.7}, "energy_without_thermal_terms_by_ωB97M-V_kJ_per_mol": -52.3, "centre": "Si2", "centre's_charge": 1.94, "centre's_neighbours": [{"atoms": "Si2–O5", "group": "O(Si), which leaves", "length_ang": 1.612, "bond_order": 0.74, "charge": -1.01, "hydrogen_bonds_accepted": 0}, {"atoms": "Si2–O1", "group": "OH", "length_ang": 1.639, "bond_order": 0.74, "charge": -0.9, "hydrogen_bonds_accepted": 1, "angle_from_the_leaving_atom": 107}, {"atoms": "Si2–O3", "group": "OH", "length_ang": 1.648, "bond_order": 0.71, "charge": -0.89, "hydrogen_bonds_accepted": 1, "angle_from_the_leaving_atom": 112}, {"atoms": "Si2–O4", "group": "OH", "length_ang": 1.629, "bond_order": 0.77, "charge": -0.92, "hydrogen_bonds_accepted": 0, "angle_from_the_leaving_atom": 108}]}, {"point": "saddle 1", "what": "Between the two ends of its descents, Si2–O7 forms and H31 moves from O15 to O5.", "unstable_mode_per_cm": "524i", "that_mode_mostly_changes": ["O15–H31", "O5–H31"], "free_energy_at_25_C_kJ_per_mol": {"ωB97M-V": 67.3, "PBE0-D3(BJ)": 69.3, "r²SCAN-D4": 62.0, "LC-ωPBE-D3(BJ)": 66.6, "ωB97M-V in C-PCM": 65.3}, "energy_without_thermal_terms_by_ωB97M-V_kJ_per_mol": 6.9, "centre": "Si2", "centre's_charge": 1.89, "centre's_neighbours": [{"atoms": "Si2–O5", "group": "OH(Si), which leaves", "length_ang": 1.806, "bond_order": 0.47, "charge": -0.9, "hydrogen_bonds_accepted": 0}, {"atoms": "Si2–O1", "group": "OH", "length_ang": 1.641, "bond_order": 0.74, "charge": -0.93, "hydrogen_bonds_accepted": 0, "angle_from_the_leaving_atom": 94}, {"atoms": "Si2–O3", "group": "OH", "length_ang": 1.646, "bond_order": 0.75, "charge": -0.89, "hydrogen_bonds_accepted": 0, "angle_from_the_leaving_atom": 89}, {"atoms": "Si2–O4", "group": "OH", "length_ang": 1.662, "bond_order": 0.71, "charge": -0.88, "hydrogen_bonds_accepted": 1, "angle_from_the_leaving_atom": 93}, {"atoms": "Si2–O7", "group": "OH₂", "length_ang": 1.961, "bond_order": 0.37, "charge": -0.7, "hydrogen_bonds_accepted": 0, "angle_from_the_leaving_atom": 177}], "other_changing_bonds": [{"atoms": "O5–H31", "length_ang": 1.195, "bond_order": 0.42}, {"atoms": "O15–H31", "length_ang": 1.221, "bond_order": 0.4}]}, {"point": "intermediate 1", "what": "an adduct", "molecules": "Si₂H₉O₅⁺ + HSO₄⁻ + 3 H₂O", "free_energy_at_25_C_kJ_per_mol": {"ωB97M-V": 62.3, "PBE0-D3(BJ)": 64.7, "r²SCAN-D4": 59.6, "LC-ωPBE-D3(BJ)": 60.4, "ωB97M-V in C-PCM": 59.1}, "energy_without_thermal_terms_by_ωB97M-V_kJ_per_mol": 0.7, "centre": "Si2", "centre's_charge": 1.89, "centre's_neighbours": [{"atoms": "Si2–O5", "group": "OH(Si), which leaves", "length_ang": 1.876, "bond_order": 0.41, "charge": -0.86, "hydrogen_bonds_accepted": 0}, {"atoms": "Si2–O1", "group": "OH", "length_ang": 1.649, "bond_order": 0.74, "charge": -0.9, "hydrogen_bonds_accepted": 0, "angle_from_the_leaving_atom": 92}, {"atoms": "Si2–O3", "group": "OH", "length_ang": 1.648, "bond_order": 0.73, "charge": -0.89, "hydrogen_bonds_accepted": 0, "angle_from_the_leaving_atom": 87}, {"atoms": "Si2–O4", "group": "OH", "length_ang": 1.674, "bond_order": 0.68, "charge": -0.86, "hydrogen_bonds_accepted": 1, "angle_from_the_leaving_atom": 90}, {"atoms": "Si2–O7", "group": "OH₂", "length_ang": 1.813, "bond_order": 0.47, "charge": -0.72, "hydrogen_bonds_accepted": 0, "angle_from_the_leaving_atom": 179}], "imaginary_modes_counted_as_real_per_cm": ["28i"]}, {"point": "saddle 2", "what": "Between the two ends of its descents, H22 moves from O7 to O13.", "unstable_mode_per_cm": "410i", "that_mode_mostly_changes": ["O13–H22", "O7–H22"], "free_energy_at_25_C_kJ_per_mol": {"ωB97M-V": 71.3, "PBE0-D3(BJ)": 70.8, "r²SCAN-D4": 64.9, "LC-ωPBE-D3(BJ)": 68.3, "ωB97M-V in C-PCM": 67.8}, "energy_without_thermal_terms_by_ωB97M-V_kJ_per_mol": 14.2, "note": "By ωB97M-V, with the thermal terms, it lies under a neighbouring minimum, and so is no barrier from that side.", "centre": "Si2", "centre's_charge": 1.89, "centre's_neighbours": [{"atoms": "Si2–O5", "group": "OH(Si), which leaves", "length_ang": 1.918, "bond_order": 0.39, "charge": -0.85, "hydrogen_bonds_accepted": 0}, {"atoms": "Si2–O1", "group": "OH", "length_ang": 1.648, "bond_order": 0.74, "charge": -0.91, "hydrogen_bonds_accepted": 0, "angle_from_the_leaving_atom": 90}, {"atoms": "Si2–O3", "group": "OH", "length_ang": 1.652, "bond_order": 0.72, "charge": -0.89, "hydrogen_bonds_accepted": 0, "angle_from_the_leaving_atom": 85}, {"atoms": "Si2–O4", "group": "OH", "length_ang": 1.673, "bond_order": 0.68, "charge": -0.86, "hydrogen_bonds_accepted": 1, "angle_from_the_leaving_atom": 89}, {"atoms": "Si2–O7", "group": "OH₂", "length_ang": 1.777, "bond_order": 0.51, "charge": -0.76, "hydrogen_bonds_accepted": 0, "angle_from_the_leaving_atom": 179}], "other_changing_bonds": [{"atoms": "O7–H22", "length_ang": 1.177, "bond_order": 0.44}, {"atoms": "O13–H22", "length_ang": 1.232, "bond_order": 0.39}]}, {"point": "intermediate 2", "what": "an adduct", "molecules": "Si₂H₈O₅ + HSO₄⁻ + H₃O⁺ + 2 H₂O", "free_energy_at_25_C_kJ_per_mol": {"ωB97M-V": 72.7, "PBE0-D3(BJ)": 73.9, "r²SCAN-D4": 68.5, "LC-ωPBE-D3(BJ)": 73.1, "ωB97M-V in C-PCM": 69.6}, "energy_without_thermal_terms_by_ωB97M-V_kJ_per_mol": 7.0, "centre": "Si2", "centre's_charge": 1.89, "centre's_neighbours": [{"atoms": "Si2–O5", "group": "OH(Si), which leaves", "length_ang": 2.01, "bond_order": 0.33, "charge": -0.85, "hydrogen_bonds_accepted": 0}, {"atoms": "Si2–O1", "group": "OH", "length_ang": 1.651, "bond_order": 0.74, "charge": -0.91, "hydrogen_bonds_accepted": 0, "angle_from_the_leaving_atom": 88}, {"atoms": "Si2–O3", "group": "OH", "length_ang": 1.655, "bond_order": 0.72, "charge": -0.9, "hydrogen_bonds_accepted": 0, "angle_from_the_leaving_atom": 82}, {"atoms": "Si2–O4", "group": "OH", "length_ang": 1.726, "bond_order": 0.59, "charge": -0.85, "hydrogen_bonds_accepted": 1, "angle_from_the_leaving_atom": 178}, {"atoms": "Si2–O7", "group": "OH", "length_ang": 1.68, "bond_order": 0.67, "charge": -0.86, "hydrogen_bonds_accepted": 1, "angle_from_the_leaving_atom": 86}]}, {"point": "saddle 3", "what": "Between the two ends of its descents, Si2–O5 breaks.", "unstable_mode_per_cm": "105i", "that_mode_mostly_changes": ["Si2–O5"], "free_energy_at_25_C_kJ_per_mol": {"ωB97M-V": 72.6, "PBE0-D3(BJ)": 75.0, "r²SCAN-D4": 70.0, "LC-ωPBE-D3(BJ)": 74.8, "ωB97M-V in C-PCM": 69.5}, "energy_without_thermal_terms_by_ωB97M-V_kJ_per_mol": 7.7, "note": "By ωB97M-V, with the thermal terms, it lies under a neighbouring minimum, and so is no barrier from that side.", "centre": "Si2", "centre's_charge": 1.9, "centre's_neighbours": [{"atoms": "Si2–O5", "group": "OH(Si), which leaves", "length_ang": 2.162, "bond_order": 0.25, "charge": -0.86, "hydrogen_bonds_accepted": 0}, {"atoms": "Si2–O1", "group": "OH", "length_ang": 1.643, "bond_order": 0.75, "charge": -0.9, "hydrogen_bonds_accepted": 0, "angle_from_the_leaving_atom": 85}, {"atoms": "Si2–O3", "group": "OH", "length_ang": 1.648, "bond_order": 0.73, "charge": -0.89, "hydrogen_bonds_accepted": 0, "angle_from_the_leaving_atom": 80}, {"atoms": "Si2–O4", "group": "OH", "length_ang": 1.705, "bond_order": 0.62, "charge": -0.86, "hydrogen_bonds_accepted": 1, "angle_from_the_leaving_atom": 178}, {"atoms": "Si2–O7", "group": "OH", "length_ang": 1.669, "bond_order": 0.68, "charge": -0.86, "hydrogen_bonds_accepted": 1, "angle_from_the_leaving_atom": 83}], "other_imaginary_modes_counted_as_real_per_cm": ["5i"]}, {"point": "the products' complex", "molecules": "SiH₄O₄ + HSO₄⁻ + SiH₄O + H₃O⁺ + 2 H₂O", "free_energy_at_25_C_kJ_per_mol": {"ωB97M-V": 36.4, "PBE0-D3(BJ)": 28.7, "r²SCAN-D4": 28.3, "LC-ωPBE-D3(BJ)": 36.4, "ωB97M-V in C-PCM": 34.1}, "energy_without_thermal_terms_by_ωB97M-V_kJ_per_mol": -30.1, "centre": "Si2", "centre's_charge": 1.95, "centre's_neighbours": [{"atoms": "Si2–O5", "group": "OH(Si), which leaves", "length_ang": 3.558, "bond_order": 0, "charge": -0.89, "hydrogen_bonds_accepted": 1}, {"atoms": "Si2–O1", "group": "OH", "length_ang": 1.636, "bond_order": 0.74, "charge": -0.9, "hydrogen_bonds_accepted": 1}, {"atoms": "Si2–O3", "group": "OH", "length_ang": 1.631, "bond_order": 0.77, "charge": -0.91, "hydrogen_bonds_accepted": 0}, {"atoms": "Si2–O4", "group": "OH", "length_ang": 1.622, "bond_order": 0.78, "charge": -0.93, "hydrogen_bonds_accepted": 0}, {"atoms": "Si2–O7", "group": "OH", "length_ang": 1.656, "bond_order": 0.7, "charge": -0.87, "hydrogen_bonds_accepted": 1}]}], "barrier": {"at_25_C_kJ_per_mol": {"ωB97M-V": 72.7, "PBE0-D3(BJ)": 75.0, "r²SCAN-D4": 70.0, "LC-ωPBE-D3(BJ)": 74.8, "ωB97M-V in C-PCM": 69.6}, "range_over_the_methods_kJ_per_mol": 5.4, "that_range_as_percent_of_ωB97M-V's_barrier": 7, "by_ωB97M-V_it_runs": "from the separate reactants to intermediate 2", "its_parts_by_ωB97M-V_kJ_per_mol": {"energy_in_a_vacuum": -58.5, "the_continuum": 65.4, "zero_point_energy": 10.3, "thermal_enthalpy": -1.4, "minus_T_times_entropy": 56.8}, "the_same_rise_by_the_structures'_B3LYP-D4_kJ_per_mol": 76.6}, "rates": [{"celsius": 25, "barrier_by_ωB97M-V_kJ_per_mol": 72.7, "log10_of_the_rate_per_second_with_1_mol_per_L_of_etchant_with_its_parts_together": {"ωB97M-V": 0.1, "PBE0-D3(BJ)": -0.3, "r²SCAN-D4": 0.5, "LC-ωPBE-D3(BJ)": -0.3, "ωB97M-V in C-PCM": 0.6}}, {"celsius": 80, "barrier_by_ωB97M-V_kJ_per_mol": 83.4, "log10_of_the_rate_per_second_with_1_mol_per_L_of_etchant_with_its_parts_together": {"ωB97M-V": 0.5, "PBE0-D3(BJ)": 0.2, "r²SCAN-D4": 0.9, "LC-ωPBE-D3(BJ)": 0.2, "ωB97M-V in C-PCM": 1.0}}, {"celsius": 160, "barrier_by_ωB97M-V_kJ_per_mol": 99.1, "log10_of_the_rate_per_second_with_1_mol_per_L_of_etchant_with_its_parts_together": {"ωB97M-V": 1.0, "PBE0-D3(BJ)": 0.7, "r²SCAN-D4": 1.3, "LC-ωPBE-D3(BJ)": 0.7, "ωB97M-V in C-PCM": 1.4}}], "net_reaction": {"about": "That bond's reaction with the neutral reagent, between separate molecules in the continuum with no explicit water, each at 1 mol/L but for water, which is pure. Against eight measured equilibria, ωB97M-V's net reactions are 28 kJ/mol (109%) too favourable for the four in which HF replaces a borate's OH, and 6 (47%) off on average for the rest.", "smiles": "O + O[Si](O)(O)O[SiH3] >> O[SiH3] + O[Si](O)(O)O", "free_energy_at_25_C_kJ_per_mol": {"ωB97M-V": 4.7, "PBE0-D3(BJ)": 5.0, "r²SCAN-D4": 3.9, "LC-ωPBE-D3(BJ)": 6.6, "CCSD(T)": 7.1, "ωB97M-V in C-PCM": 5.4}, "energy_without_thermal_terms_by_ωB97M-V_kJ_per_mol": 17.2}, "other_saddles_or_held_points": {"about": "These are the structures' own B3LYP-D4 energies, with no thermal terms, above the reactants' complex. None is on the paths above.", "list": [{"between": ["the reactants' complex", "an adduct"], "is_a_saddle": true, "energy_kJ_per_mol": 61.7, "changing_bonds_ang": ["Si–O 2.34"]}, {"between": ["the products' complex", "intermediate 1"], "is_a_saddle": true, "energy_kJ_per_mol": 84.4, "changing_bonds_ang": ["Si–O 1.98", "O–H 1.25", "O–H 1.18"]}, {"between": ["the products' complex", "an adduct"], "is_a_saddle": true, "energy_kJ_per_mol": 88.4, "changing_bonds_ang": ["Si–O 2.21", "O–H 1.43", "O–H 1.07"]}]}, "starts_in_the_search": 9450, "series": ["Si–OSiH₃, with OH or F on the centre, in which what changes is the number of F groups on the centre", "Si–OSiH₃, with OH or OSiH₃ on the centre, in which what changes is the number of OSiH₃ groups on the centre", "Si(OH)₂–OSiH₃, with OH or O⁻ on the centre, in which what changes is the number of O⁻ groups on the centre", "Si(OH)₃ bound to another Si through O, in which what changes is the group that leaves", "Si–OSiH₃, with OH or CH₃ on the centre, in which what changes is the number of CH₃ groups on the centre", "Si–OSiH₃, with OH or H on the centre, in which what changes is the number of H groups on the centre", "Si–OSiH₃, with OH or NH₂ on the centre, in which what changes is the number of NH₂ groups on the centre", "Si(OH)₃ bound to SiH₃ through a bridge, in which what changes is the bridge", "Si(OH)₃–OSiH₃ with each etchant"], "structures_ang": {"the separate cluster": ["O -1.291 1.929 0.038", "Si -0.788 0.436 0.470", "O 0.247 0.451 1.739", "O -2.203 -0.311 0.795", "O 0.019 -0.307 -0.720", "Si 1.414 -0.958 -1.309", "H -0.630 2.605 -0.171", "H -0.037 0.858 2.571", "H -2.192 -1.245 1.052", "H 2.207 0.100 -1.977", "H 2.203 -1.549 -0.201", "H 1.050 -2.008 -2.287"], "the reactants' complex": ["O 0.903 -1.303 -0.608", "Si -0.303 -0.571 -1.444", "O -1.241 0.315 -0.418", "O 0.225 0.447 -2.600", "O -1.151 -1.736 -2.168", "Si -1.791 -3.256 -2.168", "O -1.001 -0.373 2.175", "O 0.232 3.427 1.060", "S 0.127 3.482 -0.408", "O -1.299 2.900 -0.785", "O 1.115 2.597 -1.047", "O 0.112 4.831 -0.927", "O 0.947 1.285 2.340", "O 0.002 -2.771 1.601", "O 2.520 0.657 0.383", "H 3.489 0.656 0.426", "H -1.270 0.065 0.544", "H 0.609 1.287 -2.266", "H -2.320 -3.522 -3.524", "H -0.739 -4.242 -1.829", "H -2.886 -3.331 -1.173", "H -0.675 -1.316 2.119", "H -1.711 -0.345 2.835", "H 1.594 -0.706 -0.229", "H -1.340 1.905 -0.607", "H 0.620 2.136 1.892", "H 0.165 0.617 2.334", "H 0.441 -2.397 0.805", "H 0.721 -3.105 2.159", "H 1.651 0.936 1.696", "H 2.255 1.429 -0.168"], "saddle 1": ["O 1.439 1.066 -0.141", "Si 1.052 -0.467 -0.580", "O 2.242 -1.525 -0.996", "O -0.561 -0.829 -0.747", "O 1.119 -1.098 1.111", "Si 1.853 -2.490 1.701", "O 0.998 0.110 -2.453", "O -2.105 1.491 1.283", "S -2.106 2.149 -0.028", "O -2.366 1.019 -1.111", "O -0.783 2.721 -0.341", "O -3.196 3.080 -0.215", "O 0.140 2.502 -2.942", "O -1.773 -2.242 1.175", "O -0.165 0.276 2.628", "H 0.736 1.745 -0.228", "H 2.558 -1.514 -1.910", "H -0.982 -1.362 -0.016", "H 1.390 -2.600 3.103", "H 1.415 -3.667 0.923", "H 3.324 -2.353 1.667", "H 0.683 1.058 -2.657", "H 0.520 -0.478 -3.062", "H 0.404 0.957 3.023", "H -1.671 0.283 -1.033", "H 0.854 3.134 -3.119", "H -0.230 2.764 -2.069", "H -2.729 -2.284 1.019", "H -1.683 -1.786 2.027", "H -0.877 0.759 2.116", "H 0.500 -0.417 1.873"], "intermediate 1": ["O 1.611 0.856 0.101", "Si 0.862 -0.550 -0.323", "O 1.692 -1.861 -0.878", "O -0.795 -0.695 -0.139", "O 1.105 -1.256 1.398", "Si 1.967 -2.640 1.862", "O 0.622 0.148 -1.980", "O -2.091 1.522 2.131", "S -2.252 2.289 0.890", "O -2.579 1.231 -0.258", "O -1.007 2.956 0.496", "O -3.412 3.159 0.892", "O 0.030 2.642 -2.025", "O -0.964 -1.133 -3.592", "O 0.020 0.157 3.114", "H 1.935 0.927 1.009", "H 1.931 -1.889 -1.815", "H -1.095 -1.213 0.623", "H 1.848 -2.662 3.336", "H 1.339 -3.839 1.273", "H 3.379 -2.507 1.457", "H 0.381 1.145 -2.030", "H 0.009 -0.358 -2.609", "H -0.723 0.682 2.715", "H -1.887 0.499 -0.270", "H -0.384 2.822 -1.146", "H -0.657 2.844 -2.680", "H -1.667 -1.586 -3.099", "H -0.510 -1.838 -4.082", "H 0.648 0.809 3.464", "H 0.646 -0.659 2.167"], "saddle 2": ["O 1.385 0.376 -0.294", "Si 0.611 -1.044 -0.610", "O 1.438 -2.393 -1.088", "O -1.021 -1.204 -0.280", "O 0.986 -1.662 1.167", "Si 1.922 -3.001 1.619", "O 0.254 -0.460 -2.250", "O -2.390 0.786 2.125", "S -2.456 1.693 0.974", "O -2.742 0.785 -0.305", "O -1.166 2.349 0.738", "O -3.585 2.602 1.006", "O 0.603 1.752 -3.137", "O -0.627 3.516 -1.673", "O -0.018 -0.233 2.967", "H 1.814 0.459 0.569", "H 1.605 -2.496 -2.036", "H -1.253 -1.708 0.515", "H 1.913 -2.960 3.099", "H 1.293 -4.247 1.140", "H 3.298 -2.848 1.111", "H 0.430 0.630 -2.659", "H -0.456 -0.899 -2.744", "H -0.211 -0.738 3.773", "H -2.081 0.027 -0.352", "H 1.554 1.952 -3.140", "H 0.159 2.456 -2.555", "H -0.112 4.320 -1.503", "H -0.822 3.135 -0.783", "H -0.888 0.139 2.667", "H 0.562 -1.086 1.940"], "intermediate 2": ["O 1.911 0.150 0.300", "Si 0.937 -1.045 -0.293", "O 1.500 -2.583 -0.532", "O 1.116 -0.435 -1.898", "O 0.732 -1.699 1.596", "Si 1.256 -3.166 2.240", "O -0.729 -0.838 -0.267", "O -1.792 1.875 1.685", "S -1.628 2.473 0.362", "O -2.072 1.364 -0.703", "O -0.217 2.768 0.068", "O -2.524 3.578 0.096", "O 0.781 2.046 -2.255", "O -1.493 2.109 -3.458", "O -0.236 0.111 3.094", "H 2.094 0.142 1.249", "H 1.871 -2.774 -1.406", "H 0.590 -0.883 -2.578", "H 0.944 -3.078 3.686", "H 0.510 -4.285 1.632", "H 2.711 -3.319 2.045", "H 0.966 1.028 -2.118", "H -1.197 -1.253 0.474", "H -0.836 -0.233 3.774", "H -1.544 0.509 -0.573", "H 0.463 2.387 -1.360", "H -0.050 2.091 -2.852", "H -1.979 1.794 -2.670", "H -1.627 1.425 -4.134", "H -0.778 0.741 2.559", "H 0.320 -0.999 2.237"], "saddle 3": ["O 1.924 0.108 0.297", "Si 0.946 -1.033 -0.368", "O 1.473 -2.584 -0.551", "O 1.138 -0.411 -1.944", "O 0.705 -1.740 1.660", "Si 1.256 -3.193 2.287", "O -0.709 -0.837 -0.281", "O -1.804 1.879 1.674", "S -1.633 2.469 0.349", "O -2.082 1.358 -0.712", "O -0.217 2.752 0.057", "O -2.519 3.580 0.072", "O 0.766 2.094 -2.282", "O -1.512 2.127 -3.462", "O -0.245 0.140 3.140", "H 2.069 0.063 1.252", "H 1.888 -2.800 -1.400", "H 0.642 -0.856 -2.647", "H 0.974 -3.149 3.742", "H 0.527 -4.323 1.672", "H 2.711 -3.328 2.066", "H 0.974 1.091 -2.162", "H -1.145 -1.260 0.476", "H -0.841 -0.160 3.843", "H -1.552 0.507 -0.584", "H 0.451 2.415 -1.377", "H -0.076 2.127 -2.870", "H -1.994 1.799 -2.677", "H -1.642 1.451 -4.146", "H -0.782 0.756 2.588", "H 0.311 -1.042 2.290"], "the products' complex": ["O 0.382 -1.564 -0.581", "Si -1.250 -1.463 -0.607", "O -2.024 -2.876 -0.349", "O -1.828 -0.498 0.561", "O 1.263 -1.601 1.907", "Si 0.715 -2.624 3.099", "O -1.531 -0.903 -2.140", "O -0.550 1.865 0.826", "S 0.713 2.168 1.528", "O 1.799 2.391 0.396", "O 1.154 1.037 2.344", "O 0.689 3.426 2.242", "O -0.205 1.241 -2.953", "O -1.192 3.069 -1.536", "O 1.829 0.550 -1.484", "H 0.781 -1.662 0.329", "H -1.881 -3.615 -0.958", "H -1.370 0.365 0.711", "H 1.608 -2.573 4.283", "H -0.662 -2.259 3.511", "H 0.730 -3.978 2.504", "H -0.756 0.425 -2.750", "H -2.439 -0.928 -2.483", "H 2.706 0.336 -1.842", "H 1.820 1.644 -0.286", "H 0.682 1.053 -2.498", "H -0.645 2.026 -2.410", "H -1.035 2.715 -0.626", "H -2.154 3.155 -1.626", "H 1.421 -0.302 -1.181", "H 1.230 -0.621 2.070"]}, "run_times": ["search by a learned potential (OrbMol-v2) plus a model of solvation (31 atoms): 819 s on 32 vCPUs (AMD EPYC).", "convergence of saddles, with the descents to their ends, by B3LYP-D4 in C-PCM water, in PySCF, 6 runs (31 atoms): 942 to 1,439 s each on 16 vCPUs (AMD EPYC, Intel Xeon).", "relaxation of the lowest candidates by B3LYP-D4 in C-PCM water, in PySCF, 4 runs (31 atoms): 469 to 895 s each on 16 vCPUs (AMD EPYC, Intel Xeon).", "vibrations by B3LYP-D4 in C-PCM water, in PySCF, 7 runs (31 atoms): 768 to 1,202 s each on 32 vCPUs (AMD EPYC, Intel Xeon).", "def2-TZVPD single points in PySCF, in four functionals in SMD water, and in ωB97M-V also in C-PCM and a vacuum, 9 runs (31 atoms): 907 to 1,184 s each on 8 vCPUs (AMD EPYC, Intel Xeon).", "search by a learned potential (OrbMol-v2) plus a model of solvation, 2 runs (12 to 19 atoms): 74 to 861 s each on 16 vCPUs (AMD EPYC).", "relaxation of the lowest candidates by B3LYP-D4 in C-PCM water, in PySCF, 4 runs (3 to 12 atoms): 17 to 195 s each on 4 vCPUs (AMD EPYC).", "vibrations by B3LYP-D4 in C-PCM water, in PySCF, 4 runs (3 to 12 atoms): 7 to 177 s each on 4 vCPUs (AMD EPYC).", "relaxation of the lowest candidates by B3LYP-D4 in C-PCM water, in PySCF (19 atoms): 231 s on 8 vCPUs (AMD EPYC).", "vibrations by B3LYP-D4 in C-PCM water, in PySCF (19 atoms): 285 s on 16 vCPUs (AMD EPYC).", "search by a learned potential (OrbMol-v2) plus a model of solvation, 3 runs (3 to 9 atoms): 10 to 208 s each on 4 vCPUs (AMD EPYC).", "def2-TZVPD single points in PySCF, in four functionals in SMD water, and in ωB97M-V also in C-PCM and a vacuum, 5 runs (3 to 19 atoms): 18 to 340 s each on 4 vCPUs (AMD EPYC, Intel Xeon)."]}